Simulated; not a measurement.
{"formula": "SrMoO3(HAsO4)·H2O", "space_group": "C2/c", "property": "effective masses", "method": {"name": "r²SCAN without spin–orbit coupling or phonons, as the bare bands' conductivity masses, averaged over each edge's carriers at 300 K", "program": "The DFT code and BoltzTraP2 26.3.1", "known_error": "We have no test on bands as narrow as its holes', whose masses depend strongly on the functional, and whose real carriers often hop as small polarons, while in our tests the electrons' masses of 12 semiconductors were 8% off HSE06's."}, "notes": ["A carrier's mass is the harmonic mean over directions.", "The distance to the next band is the least at one k-point, among the states within 0.1 eV of the edge.", "Values are capped at 50 mₑ. A heavier mass is only rough, and the interpolation's noise can make it far too light.", "Coordinates of k are in the reciprocal axes of the conventional cell.", "The remaining notes are on the crystal's structure and ground state.", "In a wide-gap oxide of Ti, V, Nb, Ta, Mo or W, the gap in r²SCAN is typically 0 to 15% below the measured edge of absorption, by our tests."], "caution": "The crystal's structure or ground state is in some doubt; see the notes after the results.", "structure": {"cell": {"a": 15.667, "b": 9.981, "c": 9.781, "beta": 116.8}, "sites": [["Sr", "8f", 0.0947, 0.2163, 0.1214], ["Mo", "8f", 0.1473, 0.3956, 0.7683], ["H", "8f", 0.0672, 0.1386, 0.6683], ["H", "8f", 0.1187, 0.2668, 0.4558], ["H", "8f", 0.1306, 0.1139, 0.4606], ["As", "8f", 0.2049, 0.0671, 0.8529], ["O", "8f", 0.0594, 0.3093, 0.6111], ["O", "8f", 0.0859, 0.0468, 0.7088], ["O", "8f", 0.0936, 0.1871, 0.3939], ["O", "8f", 0.124, 0.3435, 0.9175], ["O", "8f", 0.113, 0.4376, 0.2421], ["O", "8f", 0.2006, 0.0551, 1.0213], ["O", "8f", 0.2357, 0.2113, 0.8006], ["O", "8f", 0.2562, 0.0721, 0.3267]], "relaxed_in": "r²SCAN", "starting_structure": "a calculated one from the Materials Project"}, "values": {"electron_mass_mₑ": 1.8, "electron_masses_by_direction_mₑ": {"along b": 1.3, "at 6° from a": 1.9, "at 6° from the normal to the ab plane": 2.6}, "electron_density_of_states_mass_mₑ": 1.7, "effective_density_of_conduction_states_at_300_K_per_cm3": 5.4e+19, "conduction_bottom_at": "Γ", "distance_to_the_next_conduction_band_eV": 0.12, "hole_mass_mₑ": 7.4, "hole_masses_by_direction_mₑ": {"at 10° from the normal to the bc plane": 2.6, "at 10° from c": "over 50", "along b": "over 50"}, "hole_density_of_states_mass_mₑ": 12, "effective_density_of_valence_states_at_300_K_per_cm3": 1e+21, "valence_top_at": "zone-boundary point k = (0.5, 0.5, −0.5)", "distance_to_the_next_valence_band_eV": 0.0}, "ground_state": {"method": "r²SCAN", "program": "dft", "energy_above_hull_meV_per_atom": 44, "magnetic_order": "none"}, "notes_on_the_results": {"notes": ["The valence band comes within 0.02 eV of its top at Γ too.", "Holes, whose edge lies at the zone-boundary point k = (0.5, 0.5, −0.5): 2.60 mₑ at 10° from the normal to the bc plane, 56 at 10° from c and 190 along b, with a harmonic mean of 7.35. Their band comes within 0.02 eV of that edge at Γ, where the gap counts as direct. Their density-of-states mass, with all bands and valleys, is 12.0 mₑ. At the edge's own wavevector, the next band lies 0.23 eV lower. Among the states within 0.1 eV of the edge, that vertical distance falls to zero.", "The remaining notes are on the crystal's structure and ground state.", "The crystal's relaxation moved far from the starting structure."]}, "run_times": {"this_property": ["r²SCAN single point with band energies, 6 runs (56 atoms, 18 k-points): from 15 s (bands at 1 k-point) to 2.0 min (bands at 320 k-points) on 16 vCPUs (AMD EPYC), summing to 7.1 min.", "BoltzTraP2, band interpolation and Boltzmann transport (56 atoms, 15 bands, 471 irreducible k-points): 4 s on 4 vCPUs (AMD EPYC).", "Together these used 1.9 vCPU-hours."]}}